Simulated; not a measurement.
{"formula": "Sn3TeS8", "space_group": "R-3m", "property": "electric field gradients and quadrupole couplings", "method": {"name": "r²SCAN+rVV10", "program": "dft", "known_error": "In our tests on 74 crystals, 83 quadrupole couplings of various elements lay typically 10% from the measured ones, and within 25% four times in five, though small ones can be far off."}, "notes": ["The gradients are for atoms at rest. Vzz is the tensor's principal value of largest size. A coupling is the size of eQVzz/h, for the isotope's tabulated quadrupole moment Q (Stone, IAEA, INDC(NDS)-0833, 2021). A site's number counts its element's sites in the structure's order.", "Spin–orbit coupling is left out, which can move the gradients at and beside Sn and Te. In our tests it moved some heavy elements' by next to nothing, and Bi's in Bi₂Se₃ by over half.", "The remaining notes are on the crystal's structure and ground state.", "Without spin–orbit coupling, a narrow gap in r²SCAN+rVV10 of a compound of Sb, Te, Hg or Tl can be too wide as well as too narrow."], "values": {"sites": {"Sn": {"Vzz_1e21_V_per_m2": 1.33, "asymmetry": 0.42}, "Te": {"Vzz_1e21_V_per_m2": 0.91, "asymmetry": 0.0}, "S1": {"Vzz_1e21_V_per_m2": -6.23, "asymmetry": 0.0, "Vzz_axis": "along c", "isotope": "33S", "quadrupole_coupling_size_MHz": 10.4, "highest_NQR_line_MHz": 5.22}, "S2": {"Vzz_1e21_V_per_m2": -4.44, "asymmetry": 0.06, "Vzz_axis": "at 48° to its shortest bond (to Sn)", "isotope": "33S", "quadrupole_coupling_size_MHz": 7.45, "highest_NQR_line_MHz": 3.73}}}, "structure": {"cell": {"a": 7.395, "c": 18.018}, "sites": [["Sn", "9d", 0.5, 0, 0.5], ["Te", "3b", 0, 0, 0.5], ["S", "6c", 0, 0, 0.2472], ["S", "18h", 0.1612, 0.8388, 0.0838]], "relaxed_in": "r²SCAN+rVV10", "starting_structure": "a calculated one from the Alexandria database"}, "ground_state": {"method": "r²SCAN+rVV10", "program": "dft", "energy_above_hull_meV_per_atom": 34, "magnetic_order": "none"}, "notes_on_the_results": {"notes": ["By Löwdin's projections, S1's p orbital along the axis of Vzz holds 1.65 electrons, and the two across it 1.46 each on average; S2's p orbital along the axis of Vzz holds 1.61 electrons, and the two across it 1.46 each on average. These counts move charge from anions to cations, so they compare only between sites with like neighbours, and to about 0.03 electron. In our tests an imbalance of under 0.2 electron followed the gradient poorly.", "The remaining notes are on the crystal's structure and ground state.", "The crystal's relaxation began in space group C2/m with 12 atoms in the primitive cell, and ended within 0.03 Å of the higher symmetry of space group R-3m."]}, "run_times": {"this_property": ["r²SCAN+rVV10 single point with electric field gradients (12 atoms, 5×5×5 k-mesh): 8 s on 16 vCPUs (AMD EPYC).", "r²SCAN+rVV10 single point (12 atoms, 5×5×5 k-mesh): 23 s on 16 vCPUs (Intel Xeon).", "Together these used 8.3 vCPU-minutes."]}}